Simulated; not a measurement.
{"formula": "Sn(SCN)2", "space_group": "P-1", "property": "band gap under pressure", "method": {"name": "r²SCAN+rVV10, from cells of slightly less and more volume with the shape and atoms relaxed, at 0 K", "program": "dft", "known_error": "In our tests of r²SCAN on nine mostly stiff crystals without moments, the gap's dE/d ln V was on average 1.0 eV from the measured one and its dE/dP 7 meV per GPa, though a soft crystal's error per GPa can be many times that."}, "notes": ["Its molecules, chains or layers are only weakly bound to one another, so the modulus, and any slope per GPa, is rough.", "The slopes leave out spin–orbit coupling, which can change them.", "The remaining notes are on the crystal's structure and ground state.", "The gap in r²SCAN+rVV10 is typically 20 to 30% too narrow, by our tests."], "caution": "Some of these results are doubtful; see the notes after them.", "structure": {"cell": {"a": 4.824, "b": 5.678, "c": 10.234, "alpha": 100.25, "beta": 96.84, "gamma": 93.66}, "sites": [["Sn", "2i", 0.1782, 0.1993, 0.2446], ["C", "2i", 0.1845, 0.3991, 0.8719], ["C", "2i", 0.2027, 0.748, 0.4999], ["N", "2i", 0.0809, 0.7737, 0.5935], ["N", "2i", 0.1402, 0.5904, 0.8498], ["S", "2i", 0.2619, 0.1399, 0.9038], ["S", "2i", 0.3826, 0.7175, 0.3753]], "relaxed_in": "r²SCAN+rVV10", "starting_structure": "a measured one from the Crystallography Open Database"}, "values": {"gap_slope_with_pressure_meV_per_GPa": -69.7, "gap_slope_with_log_volume_eV": 0.98, "least_direct_gap_slope_with_log_volume_eV": 0.97, "hydrostatic_bulk_modulus_GPa": 14.1}, "ground_state": {"method": "r²SCAN+rVV10", "program": "dft", "energy_above_hull_meV_per_atom": 360, "band_gap_eV": 2.61, "band_gap_with_spin_orbit_eV": 2.59, "magnetic_order": "none"}, "notes_on_the_results": {"notes": ["With 2% less and more volume (steps of 0.02 in ln V), and the shape and atoms relaxed, the pressure changes by +0.30 and −0.26 GPa, which is a bulk modulus of 14.1 GPa. Each 1% of volume changes a by 0.66%, b by 0.07% and c by 0.29%, and the angles too.", "The r²SCAN+rVV10 gap changes by −20 meV when squeezed and by +19 meV when stretched, so dE/d ln V is 0.98 eV and dE/dP is −69.7 meV per GPa.", "The least direct gap changes by −20 meV when squeezed and by +18 meV when stretched, so its dE/d ln V is 0.97 eV and its dE/dP is −68.7 meV per GPa.", "A slope of under 1 eV in the volume is within the method's error, so even its sign is unsure."]}, "run_times": {"this_property": ["r²SCAN+rVV10 relaxation in a fixed cell, 11 runs (14 atoms, 144 k-points): from 13 s (2 steps) to 36 s (7 steps) on 16 vCPUs (AMD EPYC), summing to 4.2 min.", "r²SCAN+rVV10 single point with band energies, 3 runs (14 atoms, 40 k-points): from 6 s (bands at 65 k-points) to 8 s (bands at 61 k-points) on 16 vCPUs (AMD EPYC), summing to 22 s.", "Together these used 73 vCPU-minutes."]}}